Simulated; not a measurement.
{"formula": "Na", "space_group": "R-3m", "property": "electric field gradients and quadrupole couplings", "method": {"name": "r²SCAN", "program": "dft", "known_error": "In our tests on 74 crystals, 83 quadrupole couplings of various elements lay typically 10% from the measured ones, and within 25% four times in five, though small ones can be far off."}, "notes": ["The gradients are for atoms at rest. Vzz is the tensor's principal value of largest size. A site's number counts its element's sites in the structure's order."], "structure": {"cell": {"a": 3.77, "c": 27.604}, "sites": [["Na", "3a", 0, 0, 0], ["Na", "6c", 0, 0, 0.2222]], "relaxed_in": "r²SCAN", "starting_structure": "a calculated one from the Materials Project"}, "values": {"sites": {"Na1": {"Vzz_1e21_V_per_m2": 0.0}, "Na2": {"Vzz_1e21_V_per_m2": 0.0}}}, "ground_state": {"method": "r²SCAN", "program": "dft", "energy_above_hull_meV_per_atom": 0, "magnetic_order": "none"}, "notes_on_the_results": {"notes": ["At Na1 and Na2, Vzz is under 0.005 in size, and is counted as zero."]}, "run_times": {"this_property": ["r²SCAN single point with electric field gradients (3 atoms, 10,800 k-points): 7 s on 16 vCPUs (AMD EPYC).", "r²SCAN single point with electric field gradients (3 atoms, 4,624 k-points): 14 s on 4 vCPUs (AMD EPYC).", "Together these used 2.8 vCPU-minutes."]}}